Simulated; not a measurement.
{"material": "P6₃/mmc Zr₃Al₃C₅(0001) on P4/mmm PdHg(110)", "family": "joints between two conductors", "design": {"substrate": "PdHg", "film": "Zr3Al3C5", "fit": 1}, "method": "One abrupt interface between two stoichiometric slabs in vacuum, at 0 K, with the film strained to the substrate. Indices are on the axes of each space group's standard setting. Each crystal was relaxed beforehand in r²SCAN+rVV10 in VASP. The learned potential PET-MAD ranked its faces and endings, and with D3 chose the arrangement, and but for magnetic metals and some other magnets set the film's thinning and inner displacements and each slab's far face, which DFT holds as they are. r²SCAN+rVV10 in our DFT code (PAW, 480 eV, dipole correction) relaxed up to 6 Å on each side of the interface, and the same atoms of each slab alone, for up to three pairs of endings. The values are those of the pair with the highest work of separation less the cost of its two cuts, which is the potential's less what the bare slabs gain in DFT.", "check_against_measurements": {"summary": "The works were compared with published values for 30 pairs. The 6 pairs of solid elements, whose values rest on estimated surface energies, were 0.27 J/m² off (root mean square), but the 24 of a metal on a carbide, nitride or boride, mostly measured as liquid drops and then raised by 28% (the median by which the solid metals' calculated surface energies exceed their liquids' measured surface tensions), were 1.3 J/m² too high on average, and their differences hardly beat predicting none (1.15 against 1.26 J/m²). The work functions of 41 faces, nearly all of elements, were 0.31 eV off, and 0.11 eV too low on average. Works between other compounds, and the distance, are unchecked. About a fifth of the library was added after this comparison: most of its magnets, ordered alloys and semimetals, every crystal of over 24 atoms, and those with Pr, Nd or a noble gas.", "properties": {"work of separation": {"bar": "missed, with an error in a change of 1.18 J/m², against a bar of 0.45 and 1.44 for predicting no change", "least_change_taken_as_resolved": "1.45 J/m²"}, "contact potential": {"bar": "missed, with an error in a change of 0.41 eV, against a bar of 0.30 and 0.82 for predicting no change", "least_change_taken_as_resolved": "0.45 eV"}}}, "warnings": ["Nothing tests how far the two crystals would react in time, or whether this interface could be grown. Other faces, endings or oxygen contents can give very different values."], "caution": "Some of these results are doubtful; see the notes after them.", "substrate": {"formula": "PdHg", "space_group": "P4/mmm", "lattice_lengths_A": [3.03, 3.03, 3.791], "face": "(110)", "cells_in_the_ending": 1, "outer_planes_before_relaxing": "PdHg, PdHg at 2.1 Å", "on_the_relaxed_bare_face": "each element's outermost atom lies at a depth of 0.0 Å for Hg and 0.4 Å for Pd", "bare_work_function_eV": 4.51}, "film": {"formula": "Zr3Al3C5", "space_group": "P6_3/mmc", "lattice_lengths_A": [3.344, 3.344, 27.586], "face": "(0001)", "cells_in_the_ending": 1, "outer_planes_before_relaxing": "Al, C at 0.7 Å, Zr at 2.3 Å", "on_the_relaxed_bare_face": "each element's outermost atom lies at a depth of 0.0 Å for Al, 0.6 Å for C and 2.3 Å for Zr", "note": "The lattice lengths are the unstrained crystal's, and the bare levels the strained film's.", "bare_work_function_eV": 3.17}, "fit": "7 cells of Zr₃Al₃C₅(0001) on 4 of PdHg(110), with [1-540] along [1-10], in 65.0 Å² and 125 atoms; the film is strained by −1.1% and −3.1% in the plane and +1.3% along its normal", "values": {"work_of_separation_J_per_m2": 2.69, "shortest_distance_across_A": 2.56, "contact_potential_eV": -1.34}, "standard_errors": {}, "definitions": {"work_of_separation_J_per_m2": "The energy to part the interface into two relaxed slabs, with the film still strained.", "shortest_distance_across_A": "The shortest distance between an atom of the substrate and one of the film.", "contact_potential_eV": "The film's work function less the substrate's, on the bare faces that join."}, "search": ["the learned potential PET-MAD, with D3's dispersion, relaxed 32 placings of 2 pairs of endings, and has a work of separation of 2.67 J/m² for this one", "PdHg ends, before relaxing and in one cell of its face, in PdHg, PdHg at 2.1 Å", "Zr₃Al₃C₅ ends, before relaxing and in one cell of its face, in Al, C at 0.7 Å, Zr at 2.3 Å", "PdHg's (110) is (100) on the fcc-like axes that are often used for it"], "other_endings": ["in the same DFT with Zr₃Al₃C₅ ending in AlC, Al at 2.0 Å, C at 2.7 Å, which ranks 1.35 J/m² behind: contact potential −0.32 eV and work of separation 1.32 J/m², with a bare work function of 4.19 eV for Zr₃Al₃C₅ and C–Pd nearest across (its joined cell's furthest atom, of Al, moved 0.28 Å)"], "bonding": "shortest distance across 2.56 Å (Al–Pd, the film's atom first); contacts within 1.17 times their covalent radii and 0.7 Å of both atoms' shortest: Al–Pd 13.9 per nm² at 2.56–2.88 Å, Al–Hg 9.2 per nm² at 2.64–2.89 Å", "structure": {"cell_A": [[0.0, 8.57, 0.0], [-7.581, -4.285, 0.0], [0.0, 0.0, 38.4]], "symbols": "Pd Hg Pd Hg Pd Hg Pd Hg Pd Hg Pd Hg Pd Hg Pd Hg Pd Hg Pd Hg Pd Hg Pd Hg Pd Hg Pd Hg Pd Hg Pd Hg Pd Hg Pd Hg Pd Hg Pd Hg Pd Hg Pd Hg Pd Hg Pd Hg Al C Al C Zr C Zr C Zr C Al Al C Al C Zr C Zr C Zr C Al Al C Al C Zr C Zr C Zr C Al Al C Al C Zr C Zr C Zr C Al Al C Al C Zr C Zr C Zr C Al Al C Al C Zr C Zr C Zr C Al Al C Al C Zr C Zr C Zr C Al", "substrate_atoms": 48, "positions_from_the_learned_potential_A": [[-3.8, 2.14, 6.9], [-1.9, -0.0, 6.55], [-3.8, 0.0, 8.88], [-1.9, 2.14, 8.9], [-3.79, 2.14, 11.02], [-1.9, -0.0, 11.01], [-3.81, -0.0, 13.15], [-1.9, 2.14, 13.13], [-3.76, 2.13, 15.26], [-1.93, 0.01, 15.27], [-4.07, -0.06, 17.83], [-1.86, 2.09, 17.41], [-3.8, -2.14, 6.9], [-1.9, 4.28, 6.55], [-3.8, 4.29, 8.88], [-1.9, 6.43, 8.9], [-3.79, -2.14, 11.02], [-1.9, 4.28, 11.01], [-3.77, 4.28, 13.15], [-1.89, 6.42, 13.14], [-3.82, -2.13, 15.22], [-1.84, 4.28, 15.3], [-3.65, 4.28, 17.46], [-1.97, 6.49, 17.33], [-0.01, 2.14, 6.9], [-5.69, 4.28, 6.55], [-0.0, 0.0, 8.88], [-5.69, -2.14, 8.9], [-0.0, 2.14, 11.02], [-5.69, 4.28, 11.01], [-0.01, 8.56, 13.14], [-5.69, -2.14, 13.13], [-0.01, 2.14, 15.24], [-5.67, 4.29, 15.23], [-0.04, 8.49, 17.42], [-5.76, -2.28, 17.38], [-0.01, 6.43, 6.9], [-5.69, -0.0, 6.55], [-0.0, 4.29, 8.88], [-5.69, 2.14, 8.9], [-0.0, 6.43, 11.02], [-5.69, -0.0, 11.01], [-7.56, 0.0, 13.15], [-5.68, 2.13, 13.15], [-7.57, 2.13, 15.26], [-5.7, -0.01, 15.38], [-7.53, 0.27, 17.8], [-5.59, 2.27, 17.36], [-3.16, 5.41, 31.85], [-3.53, 3.56, 31.62], [-3.52, 3.56, 29.65], [-3.16, 5.4, 28.76], [-1.72, 4.17, 27.32], [-3.52, 3.57, 26.05], [-3.15, 5.41, 24.64], [-1.71, 4.18, 23.24], [-3.51, 3.59, 21.96], [-3.16, 5.43, 20.49], [-1.82, 4.19, 19.57], [-5.32, 2.96, 31.85], [-5.69, 1.11, 31.62], [-5.69, 1.11, 29.65], [-5.32, 2.95, 28.76], [-3.88, 1.73, 27.32], [-5.69, 1.12, 26.05], [-5.32, 2.96, 24.64], [-3.89, 1.74, 23.24], [-5.68, 1.15, 21.92], [-5.33, 2.96, 20.46], [-3.86, 1.82, 19.62], [-2.07, 2.35, 31.85], [-2.45, 0.5, 31.62], [-2.44, 0.5, 29.65], [-2.08, 2.34, 28.76], [-0.64, 1.11, 27.32], [-2.44, 0.51, 26.05], [-2.07, 2.35, 24.63], [-0.63, 1.14, 23.24], [-2.41, 0.53, 21.93], [-2.06, 2.35, 20.44], [-0.58, 1.09, 19.63], [-7.49, 0.51, 31.85], [-0.28, 2.94, 31.62], [-0.27, 2.95, 29.65], [-7.49, 0.51, 28.76], [-6.05, -0.72, 27.32], [-0.27, 2.96, 26.05], [-7.49, 0.51, 24.63], [-6.05, -0.7, 23.23], [-0.27, 2.97, 21.91], [-7.52, 0.52, 20.31], [-6.02, -0.71, 19.61], [-4.24, -0.1, 31.85], [-4.61, -1.95, 31.62], [-4.6, -1.95, 29.65], [-4.24, -0.11, 28.76], [-2.8, -1.33, 27.32], [-4.6, -1.94, 26.05], [-4.24, -0.1, 24.63], [-2.79, -1.32, 23.25], [-4.6, -1.93, 21.94], [-4.23, -0.06, 20.39], [-2.79, -1.31, 19.69], [-0.99, 7.86, 31.85], [-1.36, 6.0, 31.62], [-1.35, 6.01, 29.65], [-0.99, 7.85, 28.76], [-7.13, 2.34, 27.32], [-1.35, 6.02, 26.05], [-0.99, 7.86, 24.63], [-7.12, 2.34, 23.24], [-1.35, 6.03, 21.93], [-1.0, 7.87, 20.5], [-7.17, 2.42, 19.59], [-6.41, -2.55, 31.85], [-6.78, 4.17, 31.62], [-6.77, 4.18, 29.65], [-6.41, -2.55, 28.76], [-4.97, 4.79, 27.32], [-6.77, 4.18, 26.05], [-6.41, -2.54, 24.63], [-4.96, 4.81, 23.25], [-6.76, 4.19, 21.94], [-6.38, -2.54, 20.44], [-4.93, 4.77, 19.63]], "relaxed_positions_A": [[-3.8, 2.14, 6.9], [-1.9, -0.0, 6.55], [-3.8, 0.0, 8.88], [-1.9, 2.14, 8.9], [-3.79, 2.14, 11.02], [-1.9, -0.0, 11.01], [-3.81, 0.0, 13.14], [-1.89, 2.15, 13.13], [-3.77, 2.14, 15.22], [-1.94, 0.02, 15.28], [-3.86, 0.04, 17.62], [-1.83, 2.15, 17.41], [-3.8, -2.14, 6.9], [-1.9, 4.28, 6.55], [-3.8, 4.29, 8.88], [-1.9, 6.43, 8.9], [-3.79, -2.14, 11.02], [-1.9, 4.28, 11.01], [-3.78, 4.28, 13.14], [-1.89, 6.43, 13.13], [-3.8, -2.12, 15.16], [-1.82, 4.29, 15.3], [-3.7, 4.28, 17.42], [-1.95, 6.48, 17.33], [-0.01, 2.14, 6.9], [-5.69, 4.28, 6.55], [-0.0, 0.0, 8.88], [-5.69, -2.14, 8.9], [-0.0, 2.14, 11.02], [-5.69, 4.28, 11.01], [-0.0, 8.57, 13.14], [-5.7, -2.14, 13.12], [0.01, 2.13, 15.23], [-5.66, 4.29, 15.25], [-0.01, 8.52, 17.41], [-5.68, -2.2, 17.38], [-0.01, 6.43, 6.9], [-5.69, -0.0, 6.55], [-0.0, 4.29, 8.88], [-5.69, 2.14, 8.9], [-0.0, 6.43, 11.02], [-5.69, -0.0, 11.01], [-7.57, -0.0, 13.14], [-5.68, 2.13, 13.14], [-7.58, 2.16, 15.22], [-5.72, 0.0, 15.35], [-7.55, 0.24, 17.76], [-5.6, 2.24, 17.37], [-3.17, 5.41, 31.86], [-3.54, 3.56, 31.62], [-3.54, 3.57, 29.65], [-3.17, 5.41, 28.76], [-1.73, 4.18, 27.32], [-3.53, 3.57, 26.05], [-3.17, 5.41, 24.65], [-1.72, 4.18, 23.25], [-3.52, 3.58, 21.95], [-3.17, 5.43, 20.48], [-1.81, 4.19, 19.57], [-5.34, 2.96, 31.86], [-5.71, 1.11, 31.62], [-5.7, 1.12, 29.65], [-5.34, 2.96, 28.76], [-3.9, 1.73, 27.32], [-5.7, 1.12, 26.05], [-5.34, 2.96, 24.65], [-3.9, 1.74, 23.26], [-5.69, 1.13, 21.94], [-5.33, 2.95, 20.46], [-3.87, 1.74, 19.62], [-2.09, 2.35, 31.86], [-2.46, 0.5, 31.62], [-2.45, 0.5, 29.65], [-2.09, 2.35, 28.76], [-0.65, 1.12, 27.32], [-2.45, 0.51, 26.05], [-2.09, 2.35, 24.64], [-0.64, 1.13, 23.25], [-2.43, 0.52, 21.96], [-2.08, 2.34, 20.44], [-0.59, 1.08, 19.63], [-7.5, 0.51, 31.86], [-0.29, 2.95, 31.62], [-0.29, 2.95, 29.65], [-7.51, 0.51, 28.76], [-6.07, -0.72, 27.32], [-0.28, 2.96, 26.05], [-7.5, 0.51, 24.64], [-6.06, -0.71, 23.25], [-0.28, 2.97, 21.92], [-7.52, 0.52, 20.37], [-6.03, -0.7, 19.63], [-4.26, -0.1, 31.86], [-4.63, -1.95, 31.62], [-4.62, -1.94, 29.65], [-4.26, -0.1, 28.76], [-2.82, -1.33, 27.32], [-4.62, -1.94, 26.05], [-4.25, -0.1, 24.64], [-2.8, -1.33, 23.27], [-4.61, -1.94, 21.94], [-4.26, -0.09, 20.49], [-2.83, -1.28, 19.68], [-1.01, 7.86, 31.86], [-1.38, 6.01, 31.62], [-1.37, 6.01, 29.65], [-1.01, 7.85, 28.76], [-7.15, 2.34, 27.32], [-1.37, 6.02, 26.05], [-1.01, 7.86, 24.64], [-7.14, 2.35, 23.26], [-1.37, 6.03, 21.93], [-1.01, 7.86, 20.51], [-7.18, 2.41, 19.6], [-6.42, -2.55, 31.86], [-6.79, 4.17, 31.62], [-6.78, 4.18, 29.65], [-6.42, -2.55, 28.76], [-4.98, 4.79, 27.32], [-6.78, 4.18, 26.05], [-6.42, -2.55, 24.64], [-4.97, 4.79, 23.26], [-6.76, 4.19, 21.96], [-6.4, -2.55, 20.46], [-4.95, 4.77, 19.61]], "largest_force_eV_per_A": 0.032}, "notes_on_the_results": {"warnings": ["Zr₃Al₃C₅ has few states at its Fermi level, which its faces, strain or doping can therefore move, and it's calculated without spin–orbit coupling."]}, "run_times": ["structure search with the learned potential PET-MAD and D3 (125 atoms): 225 s on 16 vCPUs (AMD EPYC).", "r²SCAN+rVV10 relaxation of a slab in our DFT code, 5 runs (48 to 125 atoms): 46 to 214 s each on 16 vCPUs (AMD EPYC, Intel Xeon).", "r²SCAN+rVV10 single point of a slab in our DFT code, 2 runs (125 atoms): 429 to 517 s each on 60 vCPUs (Intel Xeon).", "r²SCAN+rVV10 single point of a slab in our DFT code, 3 runs (48 to 77 atoms): 205 to 311 s each on 16 vCPUs (Intel Xeon)."]}